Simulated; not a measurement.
{"formula": "La8ScIn2", "space_group": "Immm", "property": "magnetic ground state among collinear orders", "method": {"name": "r²SCAN", "program": "dft", "known_error": "On metals with no moment on V to Ni or in an f shell in our tests, it told rightly whether a magnet has a net moment or is an antiferromagnet in 4 of 7, gave moments to 7 of 18 that have no magnetic order, and made weak magnets' moments several times too large. Its competing phases and elements may have used any of our builds. Put on one zero, their energies agreed within 0.13 meV per atom in nine of ten, but about one magnetic run in fifty ended in another state."}, "notes": ["The moments are spins alone, and a site's is that within a sphere whose radius is about 0.4 of its atom's shortest bond.", "A label such as La1 counts that element's sites, in the structure's order."], "caution": "Some of these results are doubtful; see the notes after them.", "structure": {"cell": {"a": 5.31, "b": 8.928, "c": 15.923}, "sites": [["La", "4g", 0, 0.327, 0], ["La", "4i", 0, 0, 0.1439], ["La", "8l", 0, 0.2214, 0.3438], ["Sc", "2b", 0, 0.5, 0.5], ["In", "4j", 0.5, 0, 0.3049]], "relaxed_in": "r²SCAN", "starting_structure": "a calculated one from the Alexandria database"}, "values": {"magnetic_order": "antiferromagnetic", "kind_of_order_is_decided_in_this_method": true, "net_moment_μB_per_formula_unit": 0.0, "site_moments_μB": {"La1": [0.08, -0.08], "La2": [0.19, -0.19], "La3": [0.13, -0.13], "Sc": [0.33, -0.33]}, "list_of_orders": [{"order": "the ground state's order (spins opposed in none of the Sc–Sc pairs at 5.31 Å and all of the La2–La2 pairs at 6.20 Å)", "energy_meV_per_magnetic_atom": -4.5}, {"order": "parallel spins (0.1 μB on La and 0.4 μB on Sc)", "energy_meV_per_magnetic_atom": 0}, {"order": "spins opposed in none of the Sc–Sc pairs at 5.31 Å and half of the La2–La2 pairs at 6.20 Å", "energy_meV_per_magnetic_atom": 4.5}]}, "ground_state": {"method": "r²SCAN", "program": "dft", "energy_above_hull_meV_per_atom": 85}, "notes_on_the_results": {"notes": ["By their coarse meshes of k-points, the list's energies can be several meV off.", "Spins are parallel out to 5.31 Å, and opposed in all of the La2–La2 pairs at 6.20 Å and in none at 7.01 Å. The spins form alternating (010) layers, 4.5 Å apart. DFT often gives a metal weak moments that the real one lacks, so this one's may not be real.", "This is the lowest state found from six collinear starts. The list's distances and energies, per magnetic atom, are from rougher runs with fewer k-points, on the structure relaxed from parallel spins. With the full k-points, and relaxed only where that promised a gain, this state lies 4.1 meV per magnetic atom below parallel spins. Relaxing this order promised next to no gain, so its structure is the one to which the parallel start relaxed. The list leaves out further states, from +12.2 up. The atoms that count as magnetic here are 1/4 of the La and all of the Sc."]}}